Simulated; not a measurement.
{"material": "amorphous SiO₂/largely crystalline HfO₂ with an oxide layer of 50% Ce and 50% Sr", "family": "dipole layers between amorphous silica and largely crystalline hafnia", "design": {"dopant": "Sr", "codopant": "Ce", "share": 50}, "added_cations_1e14_per_cm2": {"Ce": 3.63, "Sr": 3.63}, "method": "Learned potentials made this structure. NEP89 quenched the two films, and PET-MAD relaxed them, and then, with every mass set to 25 u, melted the middle of the stack at 5000 K, held it at 3200 K for 4.5 ps, cooled it to 1400 K in 9 ps and then to 100 K, and relaxed it. r²SCAN at 500 eV (PAW, Γ point, dipole correction) then relaxed it for up to 12 steps, towards 0.12 eV/Å. Atoms tagged 0 stayed where the potentials put them, and those tagged 2 moved as one body. The undoped stacks' and crystalline oxides' values were calculated beforehand in the DFT code, with the same PAW files. A threshold shift is the vacuum step of a blank, which is the same stack with a layer of HfO₂, less this stack's.", "check_against_measurements": "This method missed its check: for six elements, differences between mean shifts were 0.32 V off, where 0.25 was allowed and predicting no change gives 0.44. That supports a large change's direction, and not its size. The other quantities are unchecked. No measured shift was compared for Ce. Measured with Sr alone, in other stacks: the most negative of five caps of unknown dose (Kirsch et al., Applied Physics Letters, 2008), whose shifts were 0.25 to 0.6 V in size (Sivasubramani et al., VLSI Symposium 2007).", "limits": "There is no silicon channel, gate metal or fixed charge, and the layer was put at the interface by hand. The potentials have no explicit long-range electrostatics. PET-MAD's energies favour large dipoles more than r²SCAN's do, so it probably exaggerates differences between layers. The slab's free faces can set its gap. The melt's height is fixed by an assumed volume for each oxide, which the added thickness mostly repeats.", "note": "This is one small glass. Its step scatters from glass to glass by 0.6 to 1.2 V, depending on the layer, so only the mean of many is a prediction. A state's shares are as the DFT code divides it among the atoms, and another division would give other shares.", "zero_of_the_shifts": "The blank only adds HfO₂ to HfO₂, which should shift nothing, yet its vacuum step lies 0.26 ± 0.05 V from that of the stack with no layer, for an unknown cause. So the zero of these shifts is unsure by about that much, and those from the blank were mostly more negative than the measured ones.", "threshold_shift_of_all_cells_V": {"mean": -0.709, "standard_error": 0.071, "cells": 123, "mean_from_the_stack_with_no_layer": -0.44}, "r2SCAN": {"vacuum_step_hafnia_less_silica_eV": -1.976, "slab_gap_eV": 1.174, "highest_filled_state_shares": {"Si": 0.01, "O": 0.79, "Hf": 0.0, "Ce": 0.18, "Sr": 0.01}, "lowest_empty_state_shares": {"Si": 0.0, "O": 0.05, "Hf": 0.0, "Ce": 0.94, "Sr": 0.0}, "threshold_shift_V": 0.282, "largest_force_left_eV_per_angstrom": 0.113, "dopants": {"Ce": {"effective_coordination_number": 4.9, "oxygen_bond_angstrom": 2.217, "share_of_its_oxygens_on_Si": 0.24, "share_of_its_oxygens_on_Hf": 0.76}, "Sr": {"effective_coordination_number": 5.44, "oxygen_bond_angstrom": 2.574, "share_of_its_oxygens_on_Si": 0.67, "share_of_its_oxygens_on_Hf": 0.48}}, "Si_O_Si_bridges": 41, "oxygens_on_one_Si": 14, "O_O_bonds": 0}, "structure_from_the_learned_potentials": {"cell_angstrom": [10.5, 10.5, 29.0], "elements": "Si O O O O O Si O O O O O Si Si O Si O O O Si O O O Si O Si Si Si O O Si Si O Si Si Si O O O Si Si O Si O O Si O O O O O Si O Si O O O O Si O Si O Si O O O O O O O O O O O O O O O Hf Hf O O O O O Hf Hf Hf Hf O O O O O O O Hf O Hf Hf O Hf O Hf Hf O O O O O Hf O O O O O O Hf O O O Hf O O Hf Hf O Hf O O Hf O Hf Hf O Hf O O O O O O Hf Hf O Ce O O O O Sr O O Sr O Ce O Ce O Sr Ce O Sr O", "tags": "11011111001111111000010010000111011000100000100000101010101000101110011111122212122121211121221121222221222111211212211212111112221221221112221111111111111111111111", "positions_angstrom": [[0.033, 0.856, 11.524], [8.701, 3.475, 18.268], [5.498, 1.942, 7.621], [3.436, 9.123, 12.347], [7.655, 4.388, 11.439], [3.752, 7.509, 9.953], [2.539, 6.715, 9.252], [0.765, 9.157, 19.43], [8.62, 5.064, 6.521], [3.021, 6.167, 7.827], [3.598, 1.29, 12.329], [5.514, 2.86, 11.535], [5.336, 7.514, 10.342], [6.79, 3.395, 12.421], [2.855, 9.172, 16.078], [4.782, 8.604, 13.12], [6.034, 6.062, 10.28], [2.45, 4.68, 5.618], [6.457, 4.384, 7.85], [3.416, 8.642, 6.082], [3.221, 0.674, 7.261], [8.279, 5.769, 9.088], [1.993, 8.897, 6.878], [6.089, 3.212, 6.799], [9.83, 1.928, 15.427], [8.752, 9.887, 7.143], [2.376, 6.126, 6.312], [6.188, 8.374, 7.633], [5.011, 3.895, 5.795], [3.83, 1.788, 9.764], [1.659, 9.361, 14.996], [3.998, 2.444, 11.247], [9.232, 0.253, 5.844], [7.646, 5.813, 10.616], [0.392, 1.147, 16.306], [0.744, 7.982, 7.405], [3.233, 3.182, 7.614], [9.786, 8.64, 7.316], [1.175, 7.628, 8.976], [7.53, 5.58, 7.637], [8.826, 3.444, 6.422], [0.48, 1.343, 7.461], [0.002, 1.269, 5.902], [3.533, 9.895, 5.052], [2.105, 5.446, 10.095], [3.462, 3.5, 6.014], [7.404, 2.807, 5.951], [4.726, 8.61, 7.015], [8.807, 0.345, 8.462], [3.287, 2.171, 5.108], [2.929, 3.593, 11.7], [3.953, 1.818, 8.163], [9.545, 10.225, 12.085], [2.821, 0.724, 5.655], [2.113, 0.104, 13.982], [9.991, 2.781, 5.495], [1.469, 10.484, 11.32], [9.069, 2.975, 7.964], [1.965, 4.95, 11.63], [6.768, 6.92, 7.215], [9.789, 1.638, 8.522], [0.836, 6.633, 6.474], [2.631, 10.49, 12.429], [7.237, 9.408, 6.969], [5.607, 7.959, 11.866], [10.266, 1.64, 10.073], [0.414, 2.018, 12.609], [3.229, 7.18, 5.401], [1.272, 0.677, 5.141], [6.257, 4.179, 13.757], [7.862, 2.326, 12.941], [6.063, 8.496, 9.246], [3.873, 6.962, 18.208], [3.626, 5.337, 20.222], [8.8, 1.903, 20.303], [10.046, 5.41, 23.899], [1.989, 5.416, 23.938], [7.557, 3.668, 22.13], [7.384, 1.908, 18.166], [0.841, 0.161, 23.519], [0.874, 1.879, 20.152], [10.084, 3.66, 21.942], [1.99, 8.91, 23.938], [9.07, 5.296, 14.28], [4.791, 5.422, 23.88], [10.026, 0.273, 19.753], [3.422, 8.915, 22.404], [2.163, 2.063, 18.576], [2.742, 6.234, 14.627], [3.966, 8.86, 20.181], [4.792, 1.921, 23.882], [1.503, 4.407, 14.427], [10.083, 7.162, 21.942], [4.832, 7.167, 21.922], [3.97, 4.642, 15.282], [3.535, 3.583, 18.192], [8.674, 5.418, 22.426], [1.36, 7.991, 14.222], [8.674, 1.918, 22.426], [0.842, 7.163, 23.521], [7.559, 7.17, 22.131], [6.082, 0.17, 23.514], [4.791, 8.919, 23.878], [2.453, 5.366, 18.185], [0.843, 3.662, 23.521], [2.303, 0.162, 22.12], [4.831, 3.665, 21.925], [4.418, 7.412, 14.19], [9.057, 7.34, 18.074], [2.02, 6.338, 16.538], [6.084, 3.669, 23.513], [6.067, 3.674, 17.9], [6.5, 7.524, 18.698], [7.231, 5.42, 23.943], [1.889, 1.881, 16.337], [2.306, 3.665, 22.123], [10.046, 8.918, 23.898], [7.691, 8.958, 17.88], [6.08, 1.912, 19.762], [1.993, 1.911, 23.938], [8.859, 8.985, 20.302], [6.084, 7.17, 23.51], [9.209, 5.439, 20.183], [6.834, 5.419, 16.186], [4.996, 6.959, 19.852], [5.767, 3.668, 15.709], [6.856, 1.886, 16.253], [3.423, 1.914, 22.406], [7.234, 1.921, 23.948], [7.555, 0.171, 22.132], [4.955, 3.649, 19.704], [7.231, 8.921, 23.944], [3.422, 5.417, 22.406], [4.761, 0.277, 19.757], [2.303, 7.165, 22.119], [8.673, 8.92, 22.424], [1.348, 6.687, 19.211], [7.406, 9.009, 16.016], [0.404, 10.05, 15.803], [4.83, 0.168, 21.925], [10.051, 1.912, 23.894], [10.082, 0.158, 21.939], [10.078, 7.361, 19.798], [10.027, 3.515, 19.823], [3.288, 0.3, 18.357], [2.755, 2.787, 14.45], [4.528, 2.092, 15.129], [5.715, 9.702, 13.787], [3.586, 1.987, 20.259], [6.062, 10.255, 18.328], [8.154, 0.284, 14.18], [8.325, 6.892, 11.572], [2.599, 6.06, 12.6], [0.014, 7.767, 11.911], [8.61, 0.238, 18.242], [9.821, 3.711, 13.534], [0.393, 1.039, 17.948], [7.575, 5.482, 18.116], [0.393, 4.846, 11.896], [5.099, 10.368, 16.001], [2.418, 8.599, 18.169], [1.025, 3.924, 18.549], [7.058, 6.64, 14.061], [6.196, 5.274, 19.936]]}, "structure_after_r2SCAN": {"cell_angstrom": [10.5, 10.5, 29.0], "elements": "Si O O O O O Si O O O O O Si Si O Si O O O Si O O O Si O Si Si Si O O Si Si O Si Si Si O O O Si Si O Si O O Si O O O O O Si O Si O O O O Si O Si O Si O O O O O O O O O O O O O O O Hf Hf O O O O O Hf Hf Hf Hf O O O O O O O Hf O Hf Hf O Hf O Hf Hf O O O O O Hf O O O O O O Hf O O O Hf O O Hf Hf O Hf O O Hf O Hf Hf O Hf O O O O O O Hf Hf O Ce O O O O Sr O O Sr O Ce O Ce O Sr Ce O Sr O", "tags": "11011111001111111000010010000111011000100000100000101010101000101110011111122212122121211121221121222221222111211212211212111112221221221112221111111111111111111111", "positions_angstrom": [[-0.098, 0.942, 11.529], [8.12, 3.724, 17.984], [5.498, 1.942, 7.621], [3.352, 9.216, 11.938], [7.575, 4.432, 11.395], [3.675, 7.334, 9.994], [2.449, 6.63, 9.236], [0.207, 9.351, 19.538], [8.62, 5.064, 6.521], [3.021, 6.167, 7.827], [3.438, 1.388, 12.229], [5.287, 3.056, 11.338], [5.264, 7.45, 10.29], [6.569, 3.461, 12.258], [2.27, 9.243, 16.001], [4.536, 8.648, 12.914], [6.013, 6.035, 10.182], [2.45, 4.68, 5.618], [6.457, 4.384, 7.85], [3.416, 8.642, 6.082], [3.221, 0.674, 7.261], [8.306, 5.781, 9.064], [1.993, 8.897, 6.878], [6.089, 3.212, 6.799], [9.263, 2.036, 15.339], [8.752, 9.887, 7.143], [2.376, 6.126, 6.312], [6.188, 8.374, 7.633], [5.011, 3.895, 5.795], [3.69, 1.772, 9.734], [1.293, 9.445, 14.724], [3.79, 2.548, 11.147], [9.232, 0.253, 5.844], [7.618, 5.842, 10.551], [-0.084, 1.21, 16.023], [0.744, 7.982, 7.405], [3.233, 3.182, 7.614], [9.786, 8.64, 7.316], [1.148, 7.642, 8.983], [7.53, 5.58, 7.637], [8.826, 3.444, 6.422], [0.48, 1.343, 7.461], [0.002, 1.269, 5.902], [3.533, 9.895, 5.052], [1.862, 5.288, 9.842], [3.462, 3.5, 6.014], [7.404, 2.807, 5.951], [4.726, 8.61, 7.015], [8.807, 0.345, 8.462], [3.287, 2.171, 5.108], [2.684, 3.661, 11.608], [3.953, 1.818, 8.163], [9.36, 10.326, 12.004], [2.821, 0.724, 5.655], [2.126, 0.061, 13.829], [9.991, 2.781, 5.495], [1.292, 10.531, 11.238], [9.069, 2.975, 7.964], [1.548, 4.89, 11.374], [6.768, 6.92, 7.215], [9.789, 1.638, 8.522], [0.836, 6.633, 6.474], [2.536, 10.539, 12.244], [7.237, 9.408, 6.969], [5.492, 7.864, 11.838], [10.2, 1.729, 10.084], [0.338, 1.996, 12.699], [3.229, 7.18, 5.401], [1.272, 0.677, 5.141], [6.051, 4.254, 13.584], [7.565, 2.318, 12.74], [5.986, 8.484, 9.245], [3.182, 7.27, 17.94], [2.986, 5.594, 19.92], [8.196, 2.134, 20.002], [9.403, 5.67, 23.592], [1.346, 5.676, 23.631], [6.914, 3.928, 21.823], [6.816, 2.129, 17.913], [0.198, 0.421, 23.212], [0.23, 2.106, 19.744], [9.44, 3.92, 21.635], [1.347, 9.17, 23.632], [8.808, 5.444, 14.186], [4.148, 5.682, 23.573], [9.447, 0.493, 19.456], [2.778, 9.175, 22.097], [1.595, 2.292, 18.236], [2.304, 6.305, 14.264], [3.352, 9.141, 19.89], [4.149, 2.181, 23.575], [1.085, 4.496, 14.069], [9.44, 7.422, 21.635], [4.189, 7.427, 21.615], [3.574, 4.76, 14.797], [2.943, 3.837, 17.856], [8.031, 5.678, 22.119], [1.008, 8.109, 13.91], [8.03, 2.178, 22.119], [0.198, 7.423, 23.214], [6.916, 7.43, 21.824], [5.439, 0.43, 23.207], [4.148, 9.179, 23.571], [1.838, 5.613, 17.848], [0.2, 3.922, 23.214], [1.66, 0.422, 21.814], [4.188, 3.925, 21.619], [3.954, 7.558, 13.969], [8.455, 7.579, 17.815], [1.504, 6.293, 16.1], [5.44, 3.929, 23.206], [5.495, 3.884, 17.614], [5.863, 7.788, 18.408], [6.588, 5.68, 23.636], [1.324, 2.085, 16.073], [1.662, 3.925, 21.817], [9.403, 9.178, 23.591], [7.136, 9.208, 17.691], [5.473, 2.204, 19.524], [1.35, 2.171, 23.631], [8.182, 9.235, 19.963], [5.44, 7.43, 23.204], [8.585, 5.69, 19.896], [6.284, 5.635, 15.925], [4.355, 7.214, 19.541], [5.296, 3.811, 15.436], [6.382, 2.072, 16.003], [2.78, 2.174, 22.1], [6.591, 2.181, 23.641], [6.912, 0.431, 21.825], [4.334, 3.91, 19.389], [6.588, 9.181, 23.637], [2.778, 5.677, 22.099], [4.213, 0.57, 19.483], [1.66, 7.425, 21.812], [8.03, 9.18, 22.118], [0.659, 6.98, 18.745], [6.929, 9.178, 15.826], [-0.04, 10.239, 15.24], [4.187, 0.428, 21.618], [9.408, 2.172, 23.588], [9.438, 0.418, 21.632], [9.46, 7.595, 19.534], [9.414, 3.77, 19.511], [2.809, 0.57, 18.054], [2.305, 2.852, 14.133], [4.047, 2.223, 14.991], [5.405, 9.79, 13.585], [2.953, 2.25, 19.948], [5.555, 10.563, 18.098], [7.808, 0.333, 14.006], [8.234, 6.961, 11.493], [1.971, 6.188, 12.244], [-0.122, 8.024, 11.599], [8.114, 0.51, 17.92], [9.43, 3.822, 13.368], [0.087, 0.776, 17.629], [6.974, 5.734, 17.833], [0.015, 4.555, 11.545], [4.574, 10.473, 15.718], [1.779, 8.979, 18.079], [0.438, 4.15, 18.269], [6.895, 6.785, 13.851], [5.553, 5.539, 19.62]]}, "run_times": ["melt and quench of 2 cells with the learned potential PET-MAD, 64 runs (164 atoms): 2,319 to 6,924 s each on 4 vCPUs (AMD EPYC, Intel Xeon).", "r²SCAN relaxation, 128 runs (164 atoms): 512 to 8,379 s each on 16 vCPUs (AMD EPYC, Intel Xeon).", "HSE06 single point, 4 runs (164 atoms): 915 to 1,430 s each on 16 vCPUs (Intel Xeon)."]}